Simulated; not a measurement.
{"formula": "SnN2F4", "space_group": "P-1", "property": "band gap under pressure", "method": {"name": "r²SCAN+rVV10, from cells of slightly less and more volume with the shape and atoms relaxed, at 0 K", "program": "dft", "known_error": "In our tests of r²SCAN on nine mostly stiff crystals without moments, the gap's dE/d ln V was on average 1.0 eV from the measured one and its dE/dP 7 meV per GPa, though a soft crystal's error per GPa can be many times that."}, "notes": ["Its molecules, chains or layers are only weakly bound to one another, so the modulus, and any slope per GPa, is rough.", "The slopes leave out spin–orbit coupling, which can change them.", "The remaining notes are on the crystal's structure and ground state.", "The gap of a halide in r²SCAN+rVV10 is typically 25 to 35% too narrow, by our tests."], "structure": {"cell": {"a": 3.299, "b": 4.39, "c": 7.619, "alpha": 82.94, "beta": 88.68, "gamma": 89.61}, "sites": [["Sn", "1a", 0, 0, 0], ["N", "2i", 0.449, 0.6195, 0.494], ["F", "2i", 0.0066, 0.3712, 0.8455], ["F", "2i", 0.4919, 0.1358, 0.1343]], "relaxed_in": "r²SCAN+rVV10", "starting_structure": "a calculated one from the Alexandria database"}, "values": {"gap_slope_with_pressure_meV_per_GPa": -89.1, "gap_slope_with_log_volume_eV": 1.05, "least_direct_gap_slope_with_log_volume_eV": 1.03, "hydrostatic_bulk_modulus_GPa": 11.8}, "ground_state": {"method": "r²SCAN+rVV10", "program": "dft", "energy_above_hull_meV_per_atom": 73, "band_gap_eV": 4.67, "band_gap_with_spin_orbit_eV": 4.67, "magnetic_order": "none"}, "notes_on_the_results": {"notes": ["With 2% less and more volume (steps of 0.02 in ln V), and the shape and atoms relaxed, the pressure changes by +0.26 and −0.21 GPa, which is a bulk modulus of 11.8 GPa. Each 1% of volume changes a by 0.01%, b by 0.41% and c by 0.60%, and the angles too.", "The r²SCAN+rVV10 gap changes by −20 meV when squeezed and by +22 meV when stretched, so dE/d ln V is 1.05 eV and dE/dP is −89.1 meV per GPa.", "The least direct gap changes by −21 meV when squeezed and by +20 meV when stretched, so its dE/d ln V is 1.03 eV and its dE/dP is −87.0 meV per GPa."]}, "run_times": {"this_property": ["r²SCAN+rVV10 relaxation in a fixed cell, 11 runs (7 atoms, 336 k-points): from 6 s (1 step) to 18 s (4 steps) on 16 vCPUs (AMD EPYC), summing to 2.3 min.", "r²SCAN+rVV10 single point with band energies, 3 runs (7 atoms): from 10 s (96 k-points, bands at 140 k-points) to 12 s (80 k-points, bands at 134 k-points) on 4 vCPUs (AMD EPYC), summing to 33 s.", "Together these used 38 vCPU-minutes."]}}